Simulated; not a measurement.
{"formula": "Rb3SmP2S8", "space_group": "P2_1", "property": "piezoelectric response", "method": {"name": "r²SCAN+rVV10, from the Berry phases and stresses of strained cells, the Born charges and the vibrations at Γ, at 0 K, with the response to a field in r²SCAN", "program": "our DFT code", "known_error": "In our tests of r²SCAN on three crystals like wurtzite, d₃₃ was 2 to 20% from the measured one, and a soft crystal's coefficients, or those whose electrons' and atoms' parts largely cancel, can be much further off; none of those tests used our PAW files with 4f in the core."}, "notes": ["The coefficients are the independent ones of one domain, in Voigt's notation, with x along a and y in the plane of a and b. e is for a held strain, and d for a free crystal. Both change sign in the inverted crystal.", "The remaining notes are on the crystal's structure and ground state.", "Sm is calculated as trivalent, with its 4f electrons held in the core, so their moment and levels are left out. Its PAW file is pslibrary's, regenerated with an added f projector that was set by agreement with VASP.", "Sm's empty 4f level may really lie below the conduction band, and narrow the gap.", "The gap in r²SCAN+rVV10 is usually too narrow, unless a real 4f level lies inside it."], "caution": "Some of these results are doubtful; see the notes after them.", "values": {"largest_longitudinal_e_C_per_m2": 0.17, "largest_longitudinal_d_pC_per_N": 3.1, "largest_shear_d_pC_per_N": null, "size_of_hydrostatic_d_pC_per_N": 1.5, "largest_longitudinal_g_mV_m_per_N": 42.5, "largest_thickness_coupling_k2_percent": 0.7, "largest_shear_thickness_coupling_k2_percent": 0.4, "largest_clamped_film_e31f_C_per_m2": 0.09, "largest_harvesting_figure_GPa": 0.12, "e_C_per_m2": {"e14": 0.0, "e16": 0.01, "e21": -0.05, "e22": -0.17, "e23": 0.06, "e25": -0.04, "e34": -0.03, "e36": -0.03}, "d_pC_per_N": null, "elastic_constants_GPa": {"C11": 31.4, "C12": 10.1, "C13": 22.1, "C22": 55.3, "C23": 8.0, "C33": 32.4, "C44": 7.0, "C55": 14.5, "C66": 11.8, "C15": 1.5, "C25": 0.4, "C35": 4.2, "C46": 1.8}}, "structure": {"cell": {"a": 9.624, "b": 6.758, "c": 11.373, "beta": 89.37}, "sites": [["Rb", "2a", 0.0995, -0.001, 0.347], ["Rb", "2a", 0.1348, 0.4961, 0.0878], ["Rb", "2a", 0.3421, 0.5, 0.5657], ["Sm", "2a", 0.3888, 0.9792, 0.8493], ["P", "2a", 0.1302, 0.0018, 0.6857], ["P", "2a", 0.4067, 0.0192, 0.1607], ["S", "2a", 0.0564, 0.5072, 0.3917], ["S", "2a", 0.1497, 0.7523, 0.7891], ["S", "2a", 0.1585, 0.242, 0.7938], ["S", "2a", 0.2302, 0.9987, 0.0633], ["S", "2a", 0.3039, 0.9975, 0.5805], ["S", "2a", 0.3981, 0.2592, 0.2695], ["S", "2a", 0.433, 0.5748, 0.9557], ["S", "2a", 0.4307, 0.7703, 0.2591]], "relaxed_in": "r²SCAN+rVV10", "starting_structure": "a calculated one from the Materials Project"}, "ground_state": {"method": "r²SCAN+rVV10", "program": "our DFT code", "energy_above_hull_meV_per_atom": 0, "magnetic_order_without_4f_moments": "none"}, "notes_on_the_results": {"notes": ["Strain coefficients, for a free crystal, as calculated but too unsure to count: d₁₄ = −0.2, d₁₆ = 0.8, d₂₁ = −4.9, d₂₂ = −3.0, d₂₃ = 6.5, d₂₅ = −3.7, d₃₄ = −4.0 and d₃₆ = −1.8 pC/N.", "The longitudinal e is largest in size along b, at −0.17 C/m². Of that, +0.05 comes from the electrons with the atoms held, and −0.22 from the atoms' shifts, to which the vibration at 104 cm⁻¹ (63% S, 16% Rb and 14% Sm, by kinetic energy) gives −0.13.", "A plate's most nearly longitudinal thickness vibration has a coupling k² of up to 0.7%, with the plate's normal along b. Along it, the static permittivity with the cell held is 8.1, and the stiffness against stretching is 55 GPa. A shear thickness vibration's k² is up to 0.4%, with the normal along (x, y, z) = (−0.24, 0.60, 0.76). Its motion is along (x, y, z) = (0.40, 0.65, −0.65), with an e of 0.07 C/m² in size and a stiffness at zero field of 16.2 GPa. The static permittivity along that normal is 7.7.", "In a film that its substrate holds in the plane, the transverse coefficient e₃₁,f, which is the charge on its faces for a stretch in the plane, is up to 0.09 C/m² in size, with the film's normal along b. With that normal, e₃₁,f is +0.09 C/m² for a stretch along (x, y, z) = (−0.29, 0.00, 0.96), against −0.03 for one across that. Of the +0.09, −0.05 comes from the electrons with the atoms held, and +0.14 from the atoms' shifts, to which the vibration at 36 cm⁻¹ (82% Rb and 17% S, by kinetic energy) gives +0.08. The harvesting figure e₃₁,f²/ε is up to 0.12 GPa, with the normal along b, where the film's relative permittivity is 8.2.", "The strain coefficients d are too unsure to count one by one, since together they would change by more than a quarter with C₁₁, C₂₂, … C₆₆ each 1 GPa stiffer and the vibrations stiffer by their likely error. Most of that change comes from the vibrations, the lowest of which is at 35 cm⁻¹. So stiffened, the largest shear coefficient would be 7.9 pC/N. The largest longitudinal d is less sensitive, and is 3.1 pC/N in size, with the field along (x, y, z) = (0.43, 0.89, 0.16). A plate's largest voltage coefficient g is less sensitive, and is 42.5 mV m/N in size, with the field along (x, y, z) = (0.47, 0.87, 0.15). The hydrostatic coefficient, which is the polarisation that an equal pressure on all sides gives, is less sensitive, and is 1.5 pC/N in size. The least principal strain coefficient for a field along the polar axis is too unsure to count as a result, since a small error in the forces would change it by more than a quarter.", "Those oversensitive figures came out as follows: the largest shear coefficient 12.0 pC/N and the least principal strain coefficient −5.2 pC/N."]}, "run_times": {"this_property": ["Our DFT code, r²SCAN+rVV10 finite-difference Γ-point phonons with their ground state (28 atoms, 24 k-points): 1.7 h on 16 vCPUs (Intel Xeon).", "Our DFT code, r²SCAN DFPT permittivity and Born charges with their ground state (28 atoms, 24 k-points, 96-point k-mesh for the field's response in a reduced basis): 4.8 min on 16 vCPUs (AMD EPYC).", "Our DFT code, r²SCAN+rVV10 single point with Berry-phase polarisation, 9 runs (28 atoms, 36 k-points): 18 to 52 s each on 16 vCPUs, summing to 4.7 min.", "Together these used 30 vCPU-hours."]}}